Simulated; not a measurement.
{"material": "β-Al₀.₇₅Ga₁.₂₅O₃/β-Al₀.₂₅Ga₁.₇₅O₃ on β-Ga₂O₃(001)", "family": "junctions of β-Ga₂O₃'s alloys", "design": {"substrate": "beta-Ga2O3", "face": "001", "first": "beta-Al0.75Ga1.25O3", "second": "beta-Al0.25Ga1.75O3"}, "junction": "β-Al₀.₇₅Ga₁.₂₅O₃/β-Al₀.₂₅Ga₁.₇₅O₃ on β-Ga₂O₃(001)", "structure": "β-gallia", "substrate": "β-Ga₂O₃", "face": "(001)", "method": {"program": "dft", "version": "0.2.0 for most permittivities and relaxations of superlattices", "settings": "PAW at 520 eV. Each layer is relaxed in r²SCAN as a strained bulk crystal. Its band edges are those of a dielectric-dependent hybrid, which is PBE0 with its share of exact exchange set once to the inverse of the layer's electronic permittivity in r²SCAN. r²SCAN adds the shifts from a finer k-mesh and from spin–orbit coupling. The potentials at the atoms of an r²SCAN superlattice line up the two layers, whose middles are held while the interfaces relax, and the barriers are the mean of its two interfaces'."}, "check_against_measurements": {"summary": "The barrier for electrons was compared with 10 measured junctions of β-(Al,Ga)₂O₃ on β-Ga₂O₃ (Bhuiyan et al., 2020, 2021 and 2023; Wakabayashi et al., 2018), each a valence offset from photoemission plus measured gaps, with up to 52% Al, which was rounded to eighths. Its mean error was 0.07 eV in a value and 0.12 eV in a change between two junctions, but nine of the ten come from one laboratory and are uncertain by 0.15 to 0.2 eV, and four are on (100), which isn't offered here since its calculated value depends by up to 0.2 eV on where the alloy's cell is cut. The barrier for holes, on which the type of alignment rests, failed its check, and the face's effect, alloys with In or more Al, other substrates and the gaps are unchecked.", "properties": {"barrier for electrons": {"bar": "met", "least_change_taken_as_resolved": "0.2 eV"}}, "failed": {"barrier for holes": "an error in a change of 0.133 eV, against a bar of 0.06 and 0.125 for predicting no change"}}, "warnings": "An alloy is one small ordered cell, the interfaces are undoped, and the atoms don't vibrate. Whether a layer could be grown, or would relax its strain, separate or take another structure, is untested.", "definitions": "The barrier for electrons is the second layer's conduction edge less the first's, and that for holes is the first's valence edge less the second's. Of the four methods, the last is the result, and the only one that the check against measurements speaks of. The substrate only sets the lattice in the plane. Strain is positive under tension, against a lattice that in an alloy is interpolated linearly between calculated ones.", "barriers_from_the_first_layer_into_the_second_eV": {"r²SCAN": {"electrons": -0.397, "holes": 0.078}, "HSE06": {"electrons": -0.374, "holes": 0.066}, "dielectric-dependent hybrid": {"electrons": -0.438, "holes": -0.045}, "that hybrid with spin–orbit coupling": {"electrons": -0.438, "holes": -0.045}}, "calculated_alignment": "between straddling and staggered, as one barrier is under 0.1 eV", "layers": [{"material": "β-Al₀.₇₅Ga₁.₂₅O₃", "is_an_ordered_model_of_an_alloy": true, "strains_along_the_cell_vectors_in_the_plane_percent": [1.39, 1.6], "principal_strains_in_the_plane_percent": [1.39, 1.6], "strain_along_the_growth_percent": -0.91, "mean_bonds_A": {"Al–O": 1.951, "Ga–O": 2.001, "Ga–O in tetrahedra": 1.852}, "electronic_permittivity_r2scan": 3.47, "share_of_exact_exchange": 0.288, "orbitals_of_the_edges_r2scan": {"valence": {"O 2p": 0.985, "Ga 3d": 0.01}, "conduction": {"O 2s": 0.305, "O 2p": 0.051, "Al 3s": 0.136, "Ga 4s": 0.499, "Ga 4p": 0.007}}, "gap_eV": {"r²SCAN": 3.466, "HSE06": 4.593, "dielectric-dependent hybrid": 5.713, "that hybrid with spin–orbit coupling": 5.714}, "structure_before_relaxing_A": {"symbols": ["O", "O", "O", "O", "O", "O", "O", "O", "O", "O", "O", "O", "Al", "Al", "Al", "Ga", "Ga", "Ga", "Ga", "Ga"], "cell": [[12.254, 0.0, 0.0], [0.0, 3.039, 0.0], [-1.366191, 0.0, 5.520521]], "positions": [[1.871629, 0.0, 0.607257], [7.998629, 1.5195, 0.607257], [5.726873, 0.0, 1.418774], [11.853873, 1.5195, 1.418774], [9.537033, 0.0, 2.412468], [3.410033, 1.5195, 2.412468], [1.350777, 0.0, 3.108053], [7.477777, 1.5195, 3.108053], [5.160936, 0.0, 4.101747], [-0.966064, 1.5195, 4.101747], [9.01618, 0.0, 4.913264], [2.88918, 1.5195, 4.913264], [7.658656, 0.0, 1.733444], [1.531656, 1.5195, 1.733444], [3.229153, 0.0, 3.787077], [9.356153, 1.5195, 3.787077], [10.871071, 0.0, 1.131707], [4.744071, 1.5195, 1.131707], [0.016738, 0.0, 4.388814], [6.143738, 1.5195, 4.388814]]}, "structure_after_relaxing_A": {"symbols": ["O", "O", "O", "O", "O", "O", "O", "O", "O", "O", "O", "O", "Al", "Al", "Al", "Ga", "Ga", "Ga", "Ga", "Ga"], "cell": [[12.254, 0.0, 0.0], [0.0, 3.039, 0.0], [-1.423292, 0.0, 5.519195]], "positions": [[1.825313, -0.0, 0.659228], [7.900598, 1.5195, 0.622212], [5.755457, 0.0, 1.426624], [11.926111, 1.5195, 1.457805], [9.458773, -0.0, 2.363012], [3.350921, 1.5195, 2.402538], [1.378149, 0.0, 3.118482], [7.427922, 1.5195, 3.07997], [5.038963, -0.0, 4.065921], [-1.004961, 1.5195, 4.092087], [8.993868, 0.0, 4.934544], [2.890735, 1.5195, 4.872104], [7.610368, -0.0, 1.720552], [1.530767, 1.5195, 1.757327], [3.196679, 0.0, 3.770167], [9.319588, 1.5195, 3.781582], [10.911313, 0.0, 1.178466], [4.745164, 1.5195, 1.137482], [-0.000288, 0.0, 4.392898], [6.051638, 1.5195, 4.358943]]}}, {"material": "β-Al₀.₂₅Ga₁.₇₅O₃", "is_an_ordered_model_of_an_alloy": true, "strains_along_the_cell_vectors_in_the_plane_percent": [0.46, 0.53], "principal_strains_in_the_plane_percent": [0.46, 0.53], "strain_along_the_growth_percent": -0.31, "mean_bonds_A": {"Al–O": 1.949, "Ga–O": 1.999, "Ga–O in tetrahedra": 1.846}, "electronic_permittivity_r2scan": 3.67, "share_of_exact_exchange": 0.272, "orbitals_of_the_edges_r2scan": {"valence": {"O 2p": 0.985, "Ga 4p": 0.006, "Ga 3d": 0.006}, "conduction": {"O 2s": 0.313, "O 2p": 0.026, "Al 3s": 0.04, "Ga 4s": 0.609, "Ga 4p": 0.011}}, "gap_eV": {"r²SCAN": 3.146, "HSE06": 4.284, "dielectric-dependent hybrid": 5.231, "that hybrid with spin–orbit coupling": 5.231}, "structure_before_relaxing_A": {"symbols": ["O", "O", "O", "O", "O", "O", "O", "O", "O", "O", "O", "O", "Al", "Ga", "Ga", "Ga", "Ga", "Ga", "Ga", "Ga"], "cell": [[12.254, 0.0, 0.0], [0.0, 3.039, 0.0], [-1.379751, 0.0, 5.600458]], "positions": [[1.870137, 0.0, 0.61605], [7.997137, 1.5195, 0.61605], [5.723388, 0.0, 1.439318], [11.850388, 1.5195, 1.439318], [9.531107, 0.0, 2.4474], [3.404107, 1.5195, 2.4474], [1.343142, 0.0, 3.153058], [7.470142, 1.5195, 3.153058], [5.150861, 0.0, 4.16114], [-0.976139, 1.5195, 4.16114], [9.004112, 0.0, 4.984407], [2.877112, 1.5195, 4.984407], [7.654398, 0.0, 1.758544], [1.527398, 1.5195, 1.758544], [3.219851, 0.0, 3.841914], [9.346851, 1.5195, 3.841914], [10.868291, 0.0, 1.148094], [4.741291, 1.5195, 1.148094], [0.005958, 0.0, 4.452364], [6.132958, 1.5195, 4.452364]]}, "structure_after_relaxing_A": {"symbols": ["O", "O", "O", "O", "O", "O", "O", "O", "O", "O", "O", "O", "Al", "Ga", "Ga", "Ga", "Ga", "Ga", "Ga", "Ga"], "cell": [[12.254, 0.0, 0.0], [0.0, 3.039, 0.0], [-1.396486, 0.0, 5.599711]], "positions": [[1.843575, 0.0, 0.601526], [7.944416, 1.5195, 0.662049], [5.793474, 0.0, 1.457774], [11.838712, 1.5195, 1.433347], [9.459689, 0.0, 2.403429], [3.411451, 1.5195, 2.442727], [1.345476, 0.0, 3.159349], [7.452186, 1.5195, 3.119068], [5.154377, -0.0, 4.171498], [-1.017407, 1.5195, 4.142018], [8.970772, 0.0, 4.974599], [2.899218, 1.5195, 5.010889], [7.633197, -0.0, 1.765073], [1.512568, 1.5195, 1.756513], [3.24458, 0.0, 3.853358], [9.325012, 1.5195, 3.817096], [10.842099, -0.0, 1.146138], [4.790543, 1.5195, 1.178612], [-0.018542, 0.0, 4.432052], [6.149741, 1.5195, 4.47]]}}], "superlattice": {"thicknesses_A": {"β-Al₀.₂₅Ga₁.₇₅O₃": 14.0, "β-Al₀.₇₅Ga₁.₂₅O₃": 13.8}, "atoms_held": [1, 4, 7, 10, 13, 16, 19, 21, 23, 25, 26, 28, 31, 34, 37, 39, 41, 44, 46, 48, 51, 53, 54, 56, 58, 60, 63, 66, 69, 72, 75, 78, 80, 82, 85, 88, 91, 93, 95, 98], "structure_before_relaxing_A": {"symbols": ["O", "O", "O", "O", "O", "O", "O", "O", "O", "O", "O", "O", "O", "O", "O", "O", "O", "O", "O", "O", "O", "O", "O", "O", "O", "O", "O", "O", "O", "O", "Al", "Al", "Al", "Ga", "Ga", "Ga", "Ga", "Ga", "Ga", "Ga", "Ga", "Ga", "Ga", "Ga", "Ga", "Ga", "Ga", "Ga", "Ga", "Ga", "O", "O", "O", "O", "O", "O", "O", "O", "O", "O", "O", "O", "O", "O", "O", "O", "O", "O", "O", "O", "O", "O", "O", "O", "O", "O", "O", "O", "O", "O", "Al", "Al", "Al", "Al", "Al", "Al", "Al", "Ga", "Ga", "Ga", "Ga", "Ga", "Ga", "Ga", "Ga", "Ga", "Ga", "Ga", "Ga", "Ga"], "cell": [[12.254, 0.0, 0.0], [0.0, 3.039, 0.0], [5.204555, 0.0, 27.797265]], "positions": [[1.843575, 0.0, 0.601526], [12.701089, 0.0, 6.201237], [11.304603, 0.0, 11.800948], [7.944416, 1.5195, 0.662049], [6.54793, 1.5195, 6.26176], [5.151444, 1.5195, 11.861471], [5.793474, 0.0, 1.457774], [4.396988, 0.0, 7.057485], [3.000502, 0.0, 12.657196], [11.838712, 1.5195, 1.433347], [10.442226, 1.5195, 7.033058], [9.04574, 1.5195, 12.632769], [9.459689, 0.0, 2.403429], [8.063203, 0.0, 8.00314], [6.666717, 0.0, 13.602851], [3.411451, 1.5195, 2.442727], [2.014965, 1.5195, 8.042438], [12.872479, 1.5195, 13.642149], [1.345476, 0.0, 3.159349], [12.20299, 0.0, 8.75906], [7.452186, 1.5195, 3.119068], [6.0557, 1.5195, 8.718779], [5.154377, 0.0, 4.171498], [3.757891, 0.0, 9.771209], [11.236593, 1.5195, 4.142018], [9.840107, 1.5195, 9.741729], [8.970772, 0.0, 4.974599], [7.574286, 0.0, 10.57431], [2.899218, 1.5195, 5.010889], [13.756732, 1.5195, 10.6106], [7.633197, 0.0, 1.765073], [6.236711, 0.0, 7.364784], [4.840225, 0.0, 12.964495], [1.512568, 1.5195, 1.756513], [12.370082, 1.5195, 7.356224], [10.973596, 1.5195, 12.955935], [3.24458, 0.0, 3.853358], [1.848094, 0.0, 9.453069], [9.325012, 1.5195, 3.817096], [7.928526, 1.5195, 9.416807], [10.842099, 0.0, 1.146138], [9.445613, 0.0, 6.745849], [8.049127, 0.0, 12.34556], [4.790543, 1.5195, 1.178612], [3.394057, 1.5195, 6.778323], [14.251571, 1.5195, 12.378034], [12.235458, 0.0, 4.432052], [10.838972, 0.0, 10.031763], [6.149741, 1.5195, 4.47], [4.753255, 1.5195, 10.069711], [9.876452, 0.0, 17.418103], [8.45316, 0.0, 22.937298], [3.697737, 1.5195, 17.381087], [14.528445, 1.5195, 22.900282], [13.806596, 0.0, 18.185499], [12.383304, 0.0, 23.704694], [7.72325, 1.5195, 18.21668], [6.299958, 1.5195, 23.735875], [5.255912, 0.0, 19.121887], [16.08662, 0.0, 24.641082], [11.40206, 1.5195, 19.161413], [9.978768, 1.5195, 24.680608], [10.85258, 0.0, 14.358162], [9.429288, 0.0, 19.877357], [8.005996, 0.0, 25.396552], [4.648353, 1.5195, 14.31965], [15.479061, 1.5195, 19.838845], [14.055769, 1.5195, 25.35804], [14.513394, 0.0, 15.305601], [13.090102, 0.0, 20.824796], [11.66681, 0.0, 26.343991], [8.46947, 1.5195, 15.331767], [7.046178, 1.5195, 20.850962], [5.622886, 1.5195, 26.370157], [6.214299, 0.0, 16.174224], [4.791007, 0.0, 21.693419], [15.621715, 0.0, 27.212614], [12.365166, 1.5195, 16.111784], [10.941874, 1.5195, 21.630979], [9.518582, 1.5195, 27.150174], [15.661507, 0.0, 18.479427], [14.238215, 0.0, 23.998622], [9.581906, 1.5195, 18.516202], [8.158614, 1.5195, 24.035397], [12.67111, 0.0, 15.009847], [11.247818, 0.0, 20.529042], [9.824526, 0.0, 26.048237], [6.540019, 1.5195, 15.021262], [5.116727, 1.5195, 20.540457], [15.947435, 1.5195, 26.059652], [6.708452, 0.0, 17.937341], [5.28516, 0.0, 23.456536], [12.796303, 1.5195, 17.896357], [11.373011, 1.5195, 23.415552], [9.474143, 0.0, 15.632578], [8.050851, 0.0, 21.151773], [6.627559, 0.0, 26.670968], [3.272069, 1.5195, 15.598623], [14.102777, 1.5195, 21.117818], [12.679485, 1.5195, 26.637013]]}, "structure_after_relaxing_A": {"symbols": ["O", "O", "O", "O", "O", "O", "O", "O", "O", "O", "O", "O", "O", "O", "O", "O", "O", "O", "O", "O", "O", "O", "O", "O", "O", "O", "O", "O", "O", "O", "Al", "Al", "Al", "Ga", "Ga", "Ga", "Ga", "Ga", "Ga", "Ga", "Ga", "Ga", "Ga", "Ga", "Ga", "Ga", "Ga", "Ga", "Ga", "Ga", "O", "O", "O", "O", "O", "O", "O", "O", "O", "O", "O", "O", "O", "O", "O", "O", "O", "O", "O", "O", "O", "O", "O", "O", "O", "O", "O", "O", "O", "O", "Al", "Al", "Al", "Al", "Al", "Al", "Al", "Ga", "Ga", "Ga", "Ga", "Ga", "Ga", "Ga", "Ga", "Ga", "Ga", "Ga", "Ga", "Ga"], "cell": [[12.254, 0.0, 0.0], [0.0, 3.039, 0.0], [5.204555, 0.0, 27.797265]], "positions": [[1.871246, 0.0, 0.616512], [12.701089, 0.0, 6.201237], [11.30738, 0.0, 11.80244], [7.914397, 1.5195, 0.647616], [6.54793, 1.5195, 6.26176], [5.150684, 1.5195, 11.858236], [5.777317, -0.0, 1.454591], [4.396988, 0.0, 7.057485], [2.994564, 0.0, 12.645394], [11.852206, 1.5195, 1.449551], [10.442226, 1.5195, 7.033058], [9.053527, 1.5195, 12.633124], [9.45159, -0.0, 2.399088], [8.063203, 0.0, 8.00314], [6.661855, -0.0, 13.598585], [3.417873, 1.5195, 2.442515], [2.014965, 1.5195, 8.042438], [12.870359, 1.5195, 13.658662], [1.349906, -0.0, 3.166147], [12.20299, 0.0, 8.75906], [7.448225, 1.5195, 3.114566], [6.0557, 1.5195, 8.718779], [5.156257, -0.0, 4.176268], [3.757891, 0.0, 9.771209], [11.233593, 1.5195, 4.141388], [9.840107, 1.5195, 9.741729], [8.970772, 0.0, 4.974599], [7.577378, 0.0, 10.576369], [2.899218, 1.5195, 5.010889], [13.75119, 1.5195, 10.609112], [7.617517, -0.0, 1.757105], [6.236711, 0.0, 7.364784], [4.835482, 0.0, 12.957159], [1.523711, 1.5195, 1.768518], [12.370082, 1.5195, 7.356224], [10.980043, 1.5195, 12.957343], [3.251264, 0.0, 3.853988], [1.848094, 0.0, 9.453069], [9.318997, 1.5195, 3.815737], [7.928526, 1.5195, 9.416807], [10.854671, -0.0, 1.169175], [9.445613, 0.0, 6.745849], [8.052452, 0.0, 12.347935], [4.777891, 1.5195, 1.151282], [3.394057, 1.5195, 6.778323], [14.237704, 1.5195, 12.378555], [12.235458, 0.0, 4.432052], [10.839511, 0.0, 10.031954], [6.149741, 1.5195, 4.47], [4.752238, 1.5195, 10.067606], [9.8716, -0.0, 17.41647], [8.45316, 0.0, 22.937298], [3.701559, 1.5195, 17.383821], [14.528445, 1.5195, 22.900282], [13.806596, 0.0, 18.185499], [12.380907, -0.0, 23.703512], [7.72325, 1.5195, 18.21668], [6.30188, 1.5195, 23.741238], [5.255912, 0.0, 19.121887], [16.084115, 0.0, 24.637428], [11.40206, 1.5195, 19.161413], [9.983762, 1.5195, 24.686694], [10.852911, -0.0, 14.375324], [9.429288, 0.0, 19.877357], [8.01286, 0.0, 25.396647], [4.644362, 1.5195, 14.314708], [15.479061, 1.5195, 19.838845], [14.048807, 1.5195, 25.354627], [14.524243, 0.0, 15.309124], [13.090102, 0.0, 20.824796], [11.680499, 0.0, 26.358015], [8.465552, 1.5195, 15.317308], [7.046178, 1.5195, 20.850962], [5.608285, 1.5195, 26.369906], [6.215879, 0.0, 16.170393], [4.791007, 0.0, 21.693419], [15.588983, -0.0, 27.198387], [12.370814, 1.5195, 16.113432], [10.941874, 1.5195, 21.630979], [9.542296, 1.5195, 27.163363], [15.661507, 0.0, 18.479427], [14.232841, -0.0, 23.99773], [9.581906, 1.5195, 18.516202], [8.165838, 1.5195, 24.036418], [12.682686, 0.0, 15.01214], [11.247818, 0.0, 20.529042], [9.836628, 0.0, 26.060665], [6.53755, 1.5195, 15.013815], [5.116727, 1.5195, 20.540457], [15.934036, 1.5195, 26.052438], [6.707429, 0.0, 17.935221], [5.28516, 0.0, 23.456536], [12.796955, 1.5195, 17.896957], [11.373011, 1.5195, 23.415552], [9.462006, -0.0, 15.632101], [8.050851, 0.0, 21.151773], [6.617503, 0.0, 26.644915], [3.278239, 1.5195, 15.60136], [14.102777, 1.5195, 21.117818], [12.691935, 1.5195, 26.658541]]}}, "run_times": ["r²SCAN relaxation of a strained layer in the DFT code, 2 runs (20 atoms): 27 to 44 s each on 16 vCPUs (AMD EPYC).", "r²SCAN bands and permittivity of a strained layer in the DFT code, 2 runs (20 atoms): 68 to 83 s each on 16 vCPUs (AMD EPYC).", "r²SCAN, HSE06, dielectric-dependent hybrid and spin–orbit levels of a strained layer in the DFT code, 2 runs (20 atoms): 65 to 134 s each on 16 vCPUs (AMD EPYC, Intel Xeon).", "r²SCAN relaxation of the superlattice (100 atoms): 97 s on 16 vCPUs (AMD EPYC)."]}